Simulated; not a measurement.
{"formula": "Ho2SbO2", "space_group": "I4/mmm", "property": "optical response and colour of a metal", "method": {"name": "r²SCAN", "program": "our DFT code", "known_error": "In our tests on 21 metals, its reflectance near 633 nm missed the measured one by 4 percentage points in the median, but by 19 to 28 in copper, TiN and AuAl₂, and in an earlier test by 38 in VN."}, "notes": ["The spectrum is that of independent particles, without local fields or spin–orbit coupling. The free electrons' damping isn't calculated, but taken as 0.1 eV. The transitions between bands are smeared by 0.1 eV, and their lifetimes, which would smooth peaks and dips, are left out.", "The 4f electrons of Ho are held in the core, so every transition from or to them is missing.", "The lowest plasmon is taken as the first energy at which ε₁ rises through zero with an ε₂ under 2, or under 5 if that zero is sharp. The strongest peak of energy loss can lie far higher.", "The remaining notes are on the crystal's structure and ground state.", "Ho is calculated as trivalent, with its 4f electrons held in the core, so their moment and levels are left out. Its PAW file is pslibrary's, regenerated with an added f projector that was set by agreement with VASP.", "The ground state's values with spin–orbit coupling are our DFT code's without it, plus the changes that VASP finds in r²SCAN, since our DFT code can't add it with our PAW files that hold 4f electrons in the core."], "values": {"unscreened_plasma_energy_of_free_electrons_eV": 4.82, "least_unscreened_plasma_energy_over_polarisations_eV": 0.32, "polarisation_of_plasmon_and_onset": "across c", "lowest_plasmon_eV": 2.33, "interband_onset_eV": null, "width_of_clear_window_above_plasmon_eV": 0.66, "reflectance_percent": {"450 nm": 13, "550 nm": 44, "633 nm": 65, "650 nm": 66}, "permittivity_at_633_nm": {"ε1": 0.16, "ε2": 0.4}, "dip_in_reflectance": {"wavelength_nm": 500, "reflectance_percent": 8}, "interband_ε2": {"0.5 eV": 1.6, "0.75 eV": 0.44, "1 eV": 0.18, "1.25 eV": 0.08, "1.5 eV": 0.07, "2 eV": 0.08, "3 eV": 0.83, "5 eV": 10}, "colour_CIELAB": {"L*": 70, "a*": 23, "b*": 48, "C*": 53}, "sunlight_absorbed_by_an_opaque_piece_percent": 46, "daylight_through_a_10_nm_film_percent": 85, "width_of_hyperbolic_range_eV": 1.98, "absorption_of_a_small_sphere_in_water_um2_per_um3": {"400 to 700 nm": 27, "700 to 1350 nm": 3.2}, "mean_interband_ε2_from_800_to_2500_nm": 0.32}, "structure": {"cell": {"a": 3.81, "c": 13.201}, "sites": [["Ho", "4e", 0, 0, 0.3337], ["Sb", "2a", 0, 0, 0], ["O", "4d", 0, 0.5, 0.25]], "relaxed_in": "r²SCAN", "starting_structure": "a calculated one from the Materials Project"}, "ground_state": {"method": "r²SCAN", "program": "our DFT code", "energy_above_hull_meV_per_atom": 0, "magnetic_order_without_4f_moments": "none"}, "notes_on_the_results": {"notes": ["A reflectance is a flat surface's at normal incidence, and the colour is that of its mirror reflection in daylight. They and ε are means over polarisations. The film is free-standing, and the sunlight is AM1.5G. The sphere is far smaller than the wavelength, and a value for a range is a mean over photon energy. The dip is the lowest clear local minimum from 390 to 750 nm, and its place is only rough.", "The crystal is so anisotropic that the film is calculated from the whole tensor of ε, and not from its mean. The film's value is the daylight that passes through flat grains which are much wider than the wavelength, averaged over all their orientations, for unpolarised light that falls face on. A single crystal 10 nm thick would pass 75 to 94%, depending on its orientation. A film whose grains are far smaller than its thickness would pass 83%, by Bruggeman's effective medium. We haven't tested either model of the grains against a measured film, and grains of a size between them can give a value outside both.", "The free electrons' plasma energy is 4.82 eV (5.9 across c and 0.3 along c). The plasmon is given for light polarised across c, where the crystal conducts best. With the transitions between bands, the lowest plasmon lies at 2.33 eV, where that polarisation's ε₁ rises through zero and ε₂, with the free electrons' part, is 0.37. By axis, the lowest plasmons are: 2.33 eV across c and none under 8 eV along c.", "Up to 8 eV, the mean ε₂ of the transitions between bands has a local peak of 10 at 4.8 eV. For light polarised across c, the ε₂ of the transitions between bands is already over 1 at 0.3 eV, the lowest energy that is looked at, so no onset is given. But it falls under 1 higher up. Counting only energies below 5 eV, it stays there longest from 0.66 eV, and that stretch ends at 2.99 eV. It stays under 1 from the plasmon up to 2.99 eV, which is a clear window of 0.66 eV.", "At 633 nm, by axis, ε is −3.3 + 0.57i across c and 7.0 + 0.06i along c. Depending on the polarisation, it reflects 87% across c and 20% along c, a contrast of 66 points by the unrounded values.", "Between 0.5 and 5 eV, a small sphere of it in water absorbs with its most prominent peak at 1.94 eV, where its cross-section for each volume is 236 μm² per μm³ and ε is −3.5 + 0.58i for the polarisation that absorbs most. The sphere's plasmon needs ε₁ near −3.5 and a small ε₂.", "From 0.3 eV, the lowest energy that is looked at, to 2.28 eV the crystal is hyperbolic: ε₁ is negative for one polarisation and positive for another, and in both larger in size than ε₂. The loss matters least at 1.38 eV, where ε is −13 + 1.4i across c and 6.6 + 0.01i along c. Its upper end is set by the negative ε₁, and just beyond it ε is −0.31 + 0.38i across c."]}, "run_times": {"this_property": ["Our DFT code, r²SCAN single point with independent-particle optics (5 atoms, 800 k-points, 39 empty bands): 4.7 min on 4 vCPUs (AMD EPYC)."]}}